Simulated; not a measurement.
{"title": "Cl• breaking the Si–Si back bond of (*Si)₂SiCl₂, on Si(100)-(2×1), with one H on each dimer atom (after 1 HCl)", "sort": "a radical's attack on a back bond", "process": "chemical etching, by neutral molecules or atoms in a vacuum, with no ions, light or solvent", "equation": "(*Si)₂SiCl₂ + Cl(g) → (*Si)SiCl₃ + *Si•", "notation": "A star marks an atom that is bound to the rest of the solid, a dot a dangling bond, and (g) one molecule or atom in the gas.", "surface": "Si(100)-(2×1), with one H on each dimer atom. On the reacting Si atom, Cl took the place of H. The surface had already been through (*Si)₂(*SiH)SiCl + HCl(g) → (*Si)₂SiCl₂ + *SiH₂. Each earlier step gave the lowest such product that a search found, whatever its barrier.", "molecules": ["Cl, chlorine atom"], "series": [{"series": "A radical breaks one of a surface atom's bonds (the etchant: Cl; the atom's end groups: Cl₂; the atom's bonds to the solid: 2; the atom that the radical attacks: the reacting one; the earlier steps: 1 × HCl; the kind of bond: one to the solid)", "what_changes": "the surface and its site, and where an atom has unlike bonds the one that breaks", "here": "Si(100)-(2×1), with one H on each dimer atom; site 1; (*Si)₂SiCl₂; bond to *Si (a back bond)"}, {"series": "A radical breaks one of a surface atom's bonds (the etchant: Cl; the surface: Si(100)-(2×1), with one H on each dimer atom; the site: 1; the atom's end groups at first: Cl; the atom that the radical attacks: the reacting one; the kind of bond: one to the solid; the earlier steps' gas: HCl)", "what_changes": "the number of earlier steps on that atom, and where an atom has unlike bonds the one that breaks", "here": "1, (*Si)₂SiCl₂, bond to *Si (a back bond)"}, {"series": "A radical breaks one of a surface atom's bonds (the etchant: X; the surface: Si(100)-(2×1), with one H on each dimer atom; the site: 1; the bond: to *Si (a back bond); the atom's end groups: X₂; the atom's bonds to the solid: 2; the atom that the radical attacks: the reacting one; the earlier steps: 1 × HX)", "what_changes": "the halogen X", "here": "Cl"}], "method": {"slab": "The slab was cut from the bulk crystal, with 7 atomic layers and an H-capped back. The lowest 2 layers and their H are held. For this record DFT relaxed all but the 32 held atoms of the slab's 82 (Si₅₆H₂₄Cl₂), in a periodic cell of 10.87 by 10.87 Å at 90° (1.18 nm²) that is 25 Å high.", "dft": "Plane-wave PAW DFT, with a cutoff of 510 eV (around which the plane waves fade out), a 2×2 mesh of k-points shifted from Γ by 0.5 and 0.5 of a step, Gaussian smearing of 0.01 eV and a dipole correction. Each gas is one molecule in a box, at the same cutoff. Structures were converged on r²SCAN+rVV10's own forces, to 0.03 eV/Å unless a doubt says otherwise, by our optimiser, in which a learned potential only chooses the next point. Each energy is then a single point with a search for lower electronic states, magnetic ones included. The values in HSE06-D3(BJ), rev-vdW-DF2 and RPBE are such single points on r²SCAN+rVV10's structures, and not those methods' own minima or saddles. RPBE has no dispersion term, so can put a state that dispersion binds, as it does a large adsorbed molecule, far too high.", "search": "Paths were searched with the potential PET-MAD (PET-MAD-S 1.6, learned from r²SCAN without spin), with D3(BJ) added. From 2 choices of reacting atoms it relaxed 98 poses with the bonds half made, tried to climb from 4 of them to saddles, and drove the bonds from 26 other starts, and found 1 path. The lowest paths, if any, were then tried in DFT. A lower path, or another reaction altogether, may exist. Any barrier between the gas and the path's start wasn't searched for in DFT. Beside those counts, a second search from 24 new starts, with another learned potential, offered DFT no further path. Paths that begin after some other reaction were refused. The lowest product was also sought by a second search, from new starts. Products with no other broken bond were also sought from every side of the bond. The searches for paths gave DFT none of this step. In a further try DFT led the etchant to the bond along 5 open lines, which PET-MAD had helped to choose. On a line, one of the etchant's atoms was held near points 0.2 Å apart while the rest relaxed roughly, and was then let go. Saddles were sought freely from the humps of any line that ended as asked. Of 5 starts, 5 gave the step's new bonds with no other change, and none took the etchant to another atom or bond. The path that is given came from that try.", "clusters": "A value “on a cluster” is the slab's in HSE06-D3(BJ), plus the named method's less HSE06-D3(BJ)'s on H12Cl3Si6, which is cut from each structure around the reacting atoms, with H on its 11 cut bonds. A gas is its own cluster. Those runs are the DFT code's, all-electron and scalar-relativistic, with the functionals in x2c-TZVPPall with added diffuse functions, and with no counterpoise correction. CCSD(T) is on restricted Hartree–Fock orbitals, with a frozen core and frozen natural orbitals, in x2c-TZVPPall, and MP2 adds the step to x2c-QZVPPall with diffuse functions, without extrapolating. Whatever the cluster leaves out, such as most of a molecule's binding by dispersion, stays the hybrid's. As a test of the cut, the change from r²SCAN+rVV10 to HSE06-D3(BJ) in the reaction energy differs by 0.03 eV between cluster and slab, or 2% of that value.", "zero_point_terms": "They are harmonic, from the vibrations of 11 atoms at and around the reacting bonds, with all the others held.", "warnings": "The optimiser's points go through the program's interface for dynamics, which can warn of a trajectory's energy whenever the search jumps to an unrelated structure. A real change of electronic state at a given structure shows against its single point, and is then listed as a doubt."}, "known_errors": ["For five abstractions of H from silanes and germane by H or Br atoms in the gas, whose measured activation energies are 0.03 to 0.22 eV, r²SCAN+rVV10 and HSE06-D3(BJ) gave no barrier, and CCSD(T) on r²SCAN+rVV10's paths was 67% too low, so all missed our mark. The highest step of one atom's removal didn't predict the measured activation energies of eight whole etches of Si and SiO₂, and missed our mark. Three of those, all by halogens or their atoms, had a stage for which no path to a stable product was found, and the other five were off by 0.8 eV on average (about 80%).", "In a random 44 steps with a whole barrier, a harder search from another seed moved that by a mean 0.04 eV (3%), and lowered no highest saddle by over 0.05 eV, but in two it found only a barrier 0.3 or 0.5 eV (5 or 48%) higher. Of eight with a partial or stray path, it lowered one by 1.05 eV (75% of those barriers' mean). Of 11 with no barrier, it gave a saddle in one. ", "Energies are electronic ones, extrapolated to no smearing, with no zero-point, thermal or entropy terms and no spin–orbit coupling. They hold for this slab and coverage, and the slab's size wasn't varied for this case.", "A surface that earlier steps prepared may not be in its lowest form. "], "doubts": ["Semilocal DFT spreads an unpaired electron too widely, which usually lowers a radical's barriers, and can remove them.", "Spin–orbit coupling is left out. It lowers a free halogen atom more than a bound one, so energies from the gas are too low, slightly for Cl and most for I.", "This is the flat monohydride, whereas a wafer that was last cleaned in HF is rougher and richer in H.", "Some of these results are doubtful; see the notes after them."], "reacting_bonds": {"mechanism_searched": "The radical binds to the reacting Si atom, and the bond parts. An attack on the bond's other atom is another step.", "site_and_mechanism": "directly", "bonds_to_form": ["Si49–Cl83"], "bonds_to_break": ["Si49–Si41"]}, "outcome": "No barrier was found along this path. DFT followed it to the reacted state. It starts 0.37 eV below the reactants apart, with the gas's nearest atom 3.4 Å from one of the surface's. The etchant was led in along one line, and was let go 2.5 Å from the atom at which it was aimed. The old bond then still held, and was opened by a rough scan of its length. From any point to a later one the energy rose by no more than 0.04 eV. The radical can also rest as the adsorbed complex, and the barrier from that is unknown. A free etchant may well be drawn to another atom first.", "values": [{"quantity": "barrier from the path's start to its end", "definition": "No saddle was found, in r²SCAN+rVV10. The other methods didn't test that.", "eV": {"r²SCAN+rVV10": 0.0}}, {"quantity": "adsorption energy", "definition": "The energy of the adsorbed complex less that of the reactants apart. It's negative where the gas binds, before it reacts. Only places near the reacting sites were searched. Here the adsorbed radical has already lost most of its spin, and so is chemically bound.", "eV": {"r²SCAN+rVV10": -1.35, "CCSD(T) on a cluster": null, "HSE06-D3(BJ)": -1.1, "rev-vdW-DF2": -1.57, "RPBE": -0.89, "ωB97M-V on a cluster": null}, "agreement": "The slab's 3 methods with dispersion agree on the sign, and span 0.47 eV, or 35% of r²SCAN+rVV10's value. RPBE, without dispersion, has the same sign as r²SCAN+rVV10.", "zero_point_term_to_add_eV": {"r²SCAN+rVV10": 0.01}}, {"quantity": "reaction energy", "definition": "The energy of the path's end less that of the reactants apart. It's negative where the step releases energy. The product is the minimum in which this path ends, and may not be the lowest.", "eV": {"r²SCAN+rVV10": -1.96, "CCSD(T) on a cluster": -1.74, "HSE06-D3(BJ)": -1.87, "rev-vdW-DF2": -1.91, "RPBE": -1.59, "ωB97M-V on a cluster": -1.89}, "agreement": "The slab's 3 methods with dispersion agree on the sign, and span 0.09 eV, or 5% of r²SCAN+rVV10's value. RPBE, without dispersion, has the same sign as r²SCAN+rVV10.", "zero_point_term_to_add_eV": {"r²SCAN+rVV10": 0.03}}], "notes": ["A separate search over sites and conformers found no product of this equation alone that lies more than 0.05 eV below this path's.", "CCSD(T) on a cluster gave no energy for the adsorbed complex. A closed shell or a doublet on the cluster can't stand for the slab's spin.", "HSE06-D3(BJ)'s values, and those on a cluster that build on them, are less sure, since the program warned of the adsorbed complex (gap may close).", "ωB97M-V on a cluster gave no energy for the adsorbed complex. A closed shell or a doublet on the cluster can't stand for the slab's spin."], "states": {"about": "All of these are r²SCAN+rVV10's, unless a key names another method. An atom's number is its place in the cell, and a bonded neighbour is any atom within about 1.3 times the sum of the covalent radii, which at a saddle can be a mere contact. Energies count from the surface before the step, with any arriving gas far away. Stiff vibrations are the harmonic ones above 1300 cm⁻¹, of the atoms around the reacting bonds alone. Bader's charges are left out where their basins were doubtful, and on a slab with covalent bonds between like atoms, where their signs can mislead. Löwdin's are on another scale, and are too positive by the electrons that their orbitals miss, as their mean shows. Atoms' moments are Hirshfeld's. A slab's gap and edges are those of the whole thin slab at its k-points, surface states and underside included, so they aren't the material's own. Those points omit Γ, so they can overstate even the slab's gap, and serve only to compare states. The dipole is the whole cell's, and is positive where its positive end is on top.", "in_order": [{"state": "the surface before the step", "is": "a minimum", "lengths_Å": {"Si49–Si41": 2.34}, "stiff_vibrations_per_cm": [2169], "bonded_neighbours_Å": {"Si41": "Si49 2.34, Si37 2.35, Si50 2.36, Si34 2.37", "Si49": "Cl80 2.07, Cl81 2.07, Si48 2.34, Si41 2.34"}, "loewdin_charges_e": {"Si41": -0.02, "Si49": 0.66, "mean of all atoms": 0.04}, "gap_eV": {"r²SCAN+rVV10": 1.72, "HSE06-D3(BJ)": 2.16}, "band_edges_from_the_vacuum_eV": {"r²SCAN+rVV10": {"highest_filled": -5.43, "lowest_empty": -3.71}, "HSE06-D3(BJ)": {"highest_filled": -5.68, "lowest_empty": -3.53}}, "dipole_e_Å": -0.09}, {"state": "the arriving gas", "is": "an atom of Cl", "bonded_neighbours_Å": {"Cl83": "none"}, "loewdin_charges_e": {"Cl83": 0.01, "mean of all atoms": 0.01}, "moments_muB": {"molecule": 1.0, "Cl83": 1.0}}, {"state": "the adsorbed complex", "is": "a minimum off the path, the lowest that was found with the gas whole, which may lie at another site", "energy_eV": -1.35, "lengths_Å": {"Cl83–Si50": 2.76, "Cl83–Si51": 2.77}, "stiff_vibrations_per_cm": [2192], "bonded_neighbours_Å": {"Si50": "H73 1.48, Si41 2.37, Si42 2.37, Si53 2.43", "Si51": "H74 1.48, Si46 2.37, Si43 2.37, Si56 2.43", "Cl83": "none"}, "loewdin_charges_e": {"Si50": 0.24, "Si51": 0.24, "Cl83": -0.44, "mean of all atoms": 0.04}, "moments_muB": {"cell": -1.0}, "gap_eV": {"r²SCAN+rVV10": 0.05, "HSE06-D3(BJ)": 0.14}, "dipole_e_Å": -0.38}, {"state": "the path's start", "is": "no minimum, but the outer end of the line along which the etchant was led", "energy_eV": -0.37, "lengths_Å": {"Si49–Cl83": 4.4, "Si49–Si41": 2.34}}, {"state": "the path's end", "is": "a minimum", "energy_eV": -1.96, "lengths_Å": {"Si49–Cl83": 2.06, "Si49–Si41": 3.9}, "stiff_vibrations_per_cm": [2167], "bonded_neighbours_Å": {"Si41": "Si37 2.31, Si50 2.33, Si34 2.34", "Si49": "Cl81 2.05, Cl83 2.06, Cl80 2.06, Si48 2.37", "Cl83": "Si49 2.06"}, "loewdin_charges_e": {"Si41": 0.0, "Si49": 0.89, "Cl83": -0.21, "mean of all atoms": 0.04}, "moments_muB": {"cell": 1.0, "Si41": 0.51}, "gap_eV": {"r²SCAN+rVV10": 0.95, "HSE06-D3(BJ)": 1.27}, "dipole_e_Å": -0.11}]}, "structures": {"about": "Positions in Å of the reacting groups and the atoms that hold them, with the vacuum along +z. The minima and saddles are r²SCAN+rVV10's. The slab is periodic in its plane, so two bonded atoms may be printed a cell apart.", "the path's start": "Si34 2.70 8.19 12.47; Si37 5.41 5.38 12.31; Si41 4.15 6.78 13.71; Si48 1.37 4.00 13.72; Si49 2.73 5.42 14.99; Si50 5.94 7.66 14.97; Cl80 1.55 6.62 16.17; Cl81 3.81 4.37 16.39; Cl83 1.09 4.55 18.98", "the path's end": "Si34 2.70 8.16 12.44; Si37 5.43 5.39 12.23; Si41 4.19 6.78 13.60; Si48 1.33 4.02 13.85; Si49 1.67 4.99 15.99; Si50 5.91 7.64 14.91; Cl80 2.54 6.83 16.33; Cl81 2.55 3.70 17.32; Cl83 -0.25 5.25 16.69"}, "notes_on_the_results": {"doubts": ["A lower electronic state turned up at the path's end, and was relaxed there. The path itself was followed in a higher one.", "In the adsorbed complex the gas has no covalent bond to the surface, but has taken 0.7 of an electron from it by Bader's charges, and the gap is only 0.05 eV. Semilocal DFT favours such a transfer, so that state is probably too low."]}, "run_times": ["r²SCAN+rVV10 relaxation, with the learned potential PET-MAD choosing the steps, 13 runs (80 to 83 atoms): 39 to 917 s each on 16 vCPUs (AMD EPYC, Intel Xeon).", "r²SCAN+rVV10 single point, with a search for lower electronic states, 18 runs (80 to 83 atoms): 43 to 655 s each on 16 vCPUs (AMD EPYC, Intel Xeon).", "search for the lowest product with the learned potential PET-MAD and D3(BJ), 2 runs (82 to 83 atoms): 184 to 230 s each on 16 vCPUs (AMD EPYC).", "r²SCAN+rVV10 relaxation of a molecule in the DFT code, with the learned potential PET-MAD choosing the steps, 2 runs (1 to 2 atoms): 11 to 75 s each on 8 vCPUs (AMD EPYC).", "r²SCAN+rVV10 single point of a molecule in the DFT code, with a search for lower electronic states, 2 runs (1 to 2 atoms): 14 to 127 s each on 8 vCPUs (AMD EPYC).", "relaxations with the learned potential PET-MAD and D3(BJ) (82 atoms): 157 s on 8 vCPUs (AMD EPYC).", "search for the step's paths with the learned potential PET-MAD and D3(BJ), 2 runs (83 atoms): 1,582 to 2,818 s each on 16 vCPUs (AMD EPYC).", "starts for a second search with the learned potential PET-MAD and D3(BJ), 2 runs (83 atoms): 87 to 206 s each on 8 vCPUs (AMD EPYC, Intel Xeon).", "searches for saddles and their ends with a learned potential, and not DFT, 2 runs (83 atoms): 17 to 58 s each on one shared H100.", "r²SCAN+rVV10 search for saddles and their ends in the DFT code, with the learned potential PET-MAD choosing the steps, 3 runs (83 atoms): 388 to 1,087 s each on 16 vCPUs (AMD EPYC).", "rev-vdW-DF2 single point of a molecule in the DFT code, with a search for lower electronic states (1 atoms): 102 s on 8 vCPUs (AMD EPYC).", "RPBE single point of a molecule in the DFT code, with a search for lower electronic states (1 atoms): 35 s on 8 vCPUs (AMD EPYC).", "HSE06-D3(BJ) single point of a molecule in the DFT code, with a search for lower electronic states (1 atoms): 33 s on 8 vCPUs (AMD EPYC).", "rev-vdW-DF2 single point, with a search for lower electronic states, 3 runs (82 to 83 atoms): 44 to 89 s each on 16 vCPUs (AMD EPYC).", "RPBE single point, with a search for lower electronic states, 3 runs (82 to 83 atoms): 27 to 54 s each on 16 vCPUs (AMD EPYC).", "HSE06-D3(BJ) single point, with a search for lower electronic states, 3 runs (82 to 83 atoms): 13 to 15 s each on one H200.", "r²SCAN+rVV10 force constants by finite differences in the DFT code, 8 runs (82 to 83 atoms): 553 to 1,431 s each on 16 vCPUs (AMD EPYC 9755, Intel Xeon 6975P-C, Intel Xeon Platinum 8375C).", "r²SCAN+rVV10 force constants by finite differences in the DFT code (1 atoms): 80 s on 8 vCPUs (AMD EPYC).", "single points on a second search's paths with the learned potential PET-MAD and D3(BJ) (83 atoms): 22 s on 4 vCPUs (Intel Xeon).", "rev-vdW-DF2 single points on 3 structures in the DFT code, with a search for lower electronic states (83 atoms): 629 s on 16 vCPUs (Intel Xeon).", "RPBE single points on 3 structures in the DFT code, with a search for lower electronic states (83 atoms): 125 s on 16 vCPUs (AMD EPYC).", "HSE06-D3(BJ) single points on 3 structures in the DFT code, with a search for lower electronic states (83 atoms): 46 s on one H200.", "search for open lines to the bond with the learned potential PET-MAD and D3(BJ) (83 atoms): 742 s on 16 vCPUs (AMD EPYC).", "r²SCAN+rVV10 search for a direct attack in the DFT code, with the learned potential PET-MAD choosing the steps, 5 runs (83 atoms): 936 to 6,057 s each on 16 vCPUs (AMD EPYC, Intel Xeon).", "first guesses at the step's saddles with the learned potential PET-MAD and D3(BJ) (83 atoms): 154 s on 16 vCPUs (Intel Xeon).", "relaxations with a learned potential, and not DFT (83 atoms): 17 s on one shared H100.", "checks of the proposed structures with the learned potential PET-MAD and D3(BJ) (83 atoms): 22 s on 8 vCPUs (AMD EPYC).", "search for an intact product with the learned potential PET-MAD and D3(BJ) (83 atoms): 401 s on 16 vCPUs (AMD EPYC).", "rev-vdW-DF2 single points on 2 structures in the DFT code, with a search for lower electronic states (83 atoms): 300 s on 16 vCPUs (Intel Xeon).", "RPBE single points on 2 structures in the DFT code, with a search for lower electronic states (83 atoms): 133 s on 16 vCPUs (Intel Xeon).", "HSE06-D3(BJ) single points on 2 structures in the DFT code, with a search for lower electronic states (83 atoms): 540 s on 16 vCPUs (AMD EPYC).", "single points of a molecule or a capped cluster in HSE06-D3(BJ), ωB97M-V, r²SCAN+rVV10, in a triple-zeta basis, in the DFT code, 3 runs (1 to 21 atoms): 4 to 66 s each on 8 vCPUs (AMD EPYC, Intel Xeon).", "CCSD(T) of a molecule or a capped cluster in a triple-zeta basis, with MP2 in a quadruple-zeta one, in the DFT code (20 atoms): 243 s on 16 vCPUs (Intel Xeon).", "CCSD(T) of a molecule or a capped cluster in a triple-zeta basis, with MP2 in a quadruple-zeta one, in the DFT code (1 atoms): 3 s on 8 vCPUs (AMD EPYC).", "CCSD(T) of a molecule or a capped cluster in a triple-zeta basis, with MP2 in a quadruple-zeta one, in the DFT code (21 atoms): 322 s on 32 vCPUs (AMD EPYC 9755)."]}